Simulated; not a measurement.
{"formula": "Cu2MgSbSe4", "space_group": "I-42m", "property": "orbital make-up of the electronic states", "method": {"name": "r²SCAN+rVV10, with Löwdin's projections of the states", "program": "our DFT code", "known_error": "In our tests on 61 crystals, our DFT code and VASP agreed within 0.05 eV on a centre and 1 point on a share nine times in ten, but another choice of orbitals often changes a share by 10 to 60% of itself, and typically moves a centre by 0.1 eV, or by 0.3 for an early metal's d and 0.7 for a metal's p."}, "notes": ["Our DFT code projects the states on free atoms' orbitals, made orthogonal by Löwdin's method, and our own script averages over energy, so counts and shares are approximate.", "A shell's centre is the mean energy of the middle 80% of its filled states, over all its element's atoms, and its marks are the means around their 10% and 90% points. Its count includes its share of the bonds, so a formally empty shell has one too.", "Energies are from the Fermi level, and states are counted down to −12 eV, or −17 for Sb 5s, Sb 5p and Se 4p. A shell may have gaps between its marks, so its centre is a mean and needn't be a level. Weight in a distant band can pull a mark far out, and the centre too.", "Densities of states are of both spins, and are converged to about 5%, except beside narrow peaks and in dips. Those at the Fermi level are averaged over about 0.1 eV, so beside a steep edge they take in its tail.", "The rest of the states lies in shells that aren't named, such as most elements' outer s, or in no orbital, as between the atoms. Most metals' empty p shells aren't projected on, so their neighbours' counts and shares take in part of that weight.", "These states are calculated without spin–orbit coupling, which would split Sb 5p and Se 4p."], "values": {"filled_shells": {"Cu 3d": {"electrons_per_atom": 9.7, "centre_eV": -2.27, "lower_mark_eV": -3.9, "upper_mark_eV": -1.1}, "Sb 5s": {"electrons_per_atom": 1.8, "centre_eV": -9.58, "lower_mark_eV": -14.4, "upper_mark_eV": -2.1}, "Sb 5p": {"electrons_per_atom": 2.5, "centre_eV": null, "lower_mark_eV": null, "upper_mark_eV": -1.9}, "Se 4p": {"electrons_per_atom": 4.8, "centre_eV": -3.7, "lower_mark_eV": -5.5, "upper_mark_eV": -1.0}}, "states_at_the_fermi_level_per_eV_per_atom": 0.44, "mean_states_per_eV_per_atom_in_ranges_from_the_fermi_level": {"−1.5 to 0 eV": 0.63, "−0.3 to 0 eV": 0.33, "0 to 0.3 eV": 0.41, "0 to 1.5 eV": 0.14}, "shares_at_the_fermi_level_percent": {"Se 4p": 64, "Cu 3d": 17, "Sb 5s": 13, "Sb 5p": 1, "the rest": 4}, "states_at_the_fermi_level_per_eV_per_atom_of_its_element": {"Cu 3d": 0.31, "Sb 5s": 0.46, "Sb 5p": 0.05, "Se 4p": 0.57}}, "structure": {"cell": {"a": 5.817, "c": 11.533}, "sites": [["Cu", "4d", 0, 0.5, 0.25], ["Mg", "2a", 0, 0, 0], ["Sb", "2b", 0, 0, 0.5], ["Se", "8i", 0.2411, 0.2411, 0.1418]], "relaxed_in": "r²SCAN+rVV10", "starting_structure": "a calculated one from the Alexandria database"}, "ground_state": {"method": "r²SCAN+rVV10", "program": "our DFT code", "energy_above_hull_meV_per_atom": 98, "magnetic_order": "none"}, "notes_on_the_results": {"notes": ["Part of Sb 5p lies far down, among the s bands, which pull its lower mark down to −11.5 eV, and can pull its centre too, which comes out at −4.93 eV, so neither is given as a value.", "Within 1.5 eV of the Fermi level the density of states, per eV and atom and averaged over about 0.1 eV, is highest (1.21) at the lower end of that range. Unaveraged, it is under 0.002, as in a gap or a very light band, from about +0.32 to +1.07 eV."]}, "run_times": {"this_property": ["Our DFT code, r²SCAN+rVV10 single point with density of states (8 atoms, 7×7×7 k-mesh, 13×13×13 k-mesh for the density of states): 28 s on 16 vCPUs (AMD EPYC)."]}}